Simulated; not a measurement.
{"formula": "PbMoP2O8", "space_group": "C2/c", "property": "magnetic ground state among collinear orders", "method": {"name": "r²SCAN+U (U = 2.7 eV on Mo)", "program": "dft", "known_error": "On oxides and halides with a U in our tests, it told rightly whether a magnet has a net moment or is an antiferromagnet in 158 of 184, missed measured ordered moments by 0.3 μB on average, and gave an order to 10 of 11 that really have none. Its competing phases and elements may have used any of our builds. Put on one zero, their energies agreed within 0.13 meV per atom in nine of ten, but about one magnetic run in fifty ended in another state."}, "notes": ["The moments are spins alone, and a site's is that within a sphere whose radius is about 0.4 of its atom's shortest bond. That holds only a third to three quarters of a 4d or 5d ion's spin.", "A label such as O2 counts that element's sites, in the structure's order.", "The values with spin–orbit coupling rest on a further run, with no atom moved and the spins started along c. All the others leave it out.", "The gap in r²SCAN+U may be too narrow, but a U on Mo or W can also open a gap in a crystal that is really a metal."], "caution": "Some of these results are doubtful; see the notes after them.", "values": {"magnetic_order": "antiferromagnetic", "kind_of_order_is_decided_in_this_method": true, "net_moment_μB_per_formula_unit": 0.0, "site_moments_μB": {"Mo": [1.06, -1.06], "O2": [0.31, -0.31]}, "with_spin_orbit": {"sizes_of_spin_moments_μB": {"Mo": 1.05, "O": {"from": 0.0, "to": 0.31}}}, "without_it_on_the_same_k_points": {"sizes_of_spin_moments_μB": {"Mo": 1.06, "O": {"from": 0.0, "to": 0.31}}}, "list_of_orders": [{"order": "the ground state's order (spins opposed in none of the Mo–Mo pairs at 3.69 Å, none at 4.80 Å and all at 5.22 Å)", "energy_meV_per_magnetic_atom": -2.2}, {"order": "spins opposed in none of the Mo–Mo pairs at 3.69 Å, none at 4.80 Å and half at 5.22 Å", "energy_meV_per_magnetic_atom": -2.1}, {"order": "spins opposed in none of the Mo–Mo pairs at 3.69 Å, all at 4.80 Å and all at 5.22 Å", "energy_meV_per_magnetic_atom": -1.5}, {"order": "spins opposed in none of the Mo–Mo pairs at 3.69 Å, all at 4.80 Å and half at 5.22 Å", "energy_meV_per_magnetic_atom": -1.4}, {"order": "parallel spins", "energy_meV_per_magnetic_atom": 0}, {"order": "spins opposed in all of the Mo–Mo pairs at 3.69 Å, none at 4.80 Å and all at 5.22 Å", "energy_meV_per_magnetic_atom": 180}]}, "structure": {"cell": {"a": 14.164, "b": 14.269, "c": 6.597, "beta": 102.2}, "sites": [["Pb", "8f", 0.1258, 0.1155, 0.4587], ["Mo", "8f", 0.1332, 0.3582, 0.814], ["P", "8f", 0.1126, 0.4039, 0.3034], ["P", "8f", 0.1269, 0.1345, 0.963], ["O", "4e", 0, 0.4252, 0.25], ["O", "4e", 0, 0.6299, 0.25], ["O", "8f", 0.0447, 0.1342, 0.0824], ["O", "8f", 0.1194, 0.215, 0.8036], ["O", "8f", 0.1276, 0.0444, 0.8372], ["O", "8f", 0.1365, 0.3446, 0.4992], ["O", "8f", 0.1382, 0.3489, 0.1267], ["O", "8f", 0.1596, 0.4992, 0.3327], ["O", "8f", 0.22, 0.1488, 0.1321]], "relaxed_in": "r²SCAN+U (U = 2.7 eV on Mo)", "starting_structure": "a measured one from the Crystallography Open Database"}, "ground_state": {"method": "r²SCAN+U", "program": "dft", "energy_above_hull_meV_per_atom": 0}, "notes_on_the_results": {"notes": ["By their coarse meshes of k-points, the list's energies can be several meV off.", "Spins are parallel out to 4.80 Å, and opposed in all of the Mo–Mo pairs at 5.22 Å and in all at 6.37 Å. The spins form (010) layers 3.1 to 4.0 Å apart, two up and two down. The pairs that O bridges at over 140° are Mo–O–Mo at 3.69 Å (169°), all parallel.", "This is the lowest state found from 12 collinear starts. The list's distances and energies, per Mo, are from rougher runs with fewer k-points, on the structure relaxed from parallel spins. With the full k-points, and relaxed only where that promised a gain, this state lies 2.2 meV per Mo below parallel spins. Relaxing this order promised next to no gain, so its structure is the one to which the parallel start relaxed. The list leaves out further states, from +0.7 up.", "The electrons with a U may settle in several states, and this is the lowest that a search found in this cell."]}}